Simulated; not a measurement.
{"formula": "Mg4TeSe3", "space_group": "R3m", "property": "point defect", "of": {"defect": "interstitial Te"}, "method": {"name": "DD-RSH-CAM supercell at one k-point, with the atoms held where r²SCAN+rVV10 left them after a search in PBEsol, and corrected for its size", "program": "VASP 6.6.1, with our DFT code for the band gap and the permittivities, and pydefect 0.10.1 for the correction", "known_error": "This sort of defect wasn't checked systematically, but donors' levels deeper than 0.1 eV were 0.4 eV from measured ones on average, and anion vacancies' 0.2 eV."}, "notes": ["Charges from 0 to −2 were calculated, in a supercell of 56 atoms whose images lie 11.3 Å apart. There, at one mean-value k-point, away from Γ, VASP relaxed twelve defect structures with PBEsol, and then, with r²SCAN+rVV10, the best at each charge that the defect held. A relaxation stops, often at its first step in the second functional, once it is predicted to gain under 4 meV more in the first or 8 meV in the second, and that gain is counted. One that runs out of steps may have up to 50 meV left. The size correction (after Kumagai and Oba) uses a static permittivity of 6.9.", "Each charge's spin was chosen at a k-point that splits degenerate levels, and in PBEsol unless another came close there, so a higher one may be the true one. Only its likeliest places were calculated, so a lower one may have been missed. Only the nearest neighbours are listed, so longer bonds may be left out.", "The remaining notes are on the crystal's structure and ground state.", "The gap in r²SCAN+rVV10 is typically 20 to 30% too narrow, by our tests.", "With spin–orbit coupling a gap in r²SCAN+rVV10 is usually too narrow, so it needn't be nearer the real one than the gap without."], "structure": {"cell": {"a": 4.278, "c": 42.023}, "sites": [["Mg", "3a", 0, 0, 0], ["Mg", "3a", 0, 0, 0.2403], ["Mg", "3a", 0, 0, 0.4936], ["Mg", "3a", 0, 0, 0.7467], ["Te", "3a", 0, 0, 0.3065], ["Se", "3a", 0, 0, 0.0611], ["Se", "3a", 0, 0, 0.5547], ["Se", "3a", 0, 0, 0.8078]], "relaxed_in": "r²SCAN+rVV10", "starting_structure": "a calculated one, made by putting other elements into a structure from the Materials Project or the Crystallography Open Database and relaxing it with the learned potential PET-OMat"}, "values": {"host_band_gap_eV": 3.23, "stable_charges": [0, -1], "further_charges_may_be_stable": true, "transition_levels": [{"charges": "0/-1", "above_valence_band_eV": 2.81, "below_conduction_band_eV": 0.42}]}, "ground_state": {"method": "r²SCAN+rVV10", "program": "our DFT code", "energy_above_hull_meV_per_atom": 37, "magnetic_order": "none"}, "notes_on_the_results": {"notes": ["VASP then ran DD-RSH-CAM on three of the defect's structures and on the perfect cell, with the atoms held. Those are the states that were stable in r²SCAN or might become so, and the hybrid hasn't tested any other charge. The valence-band top is the perfect cell's highest level, moved by r²SCAN's step from its k-point to the true top, and the gap of 3.2 eV is DD-RSH-CAM's by our DFT code. These values leave out spin–orbit coupling, which narrows the ground state's gap by 0.27 eV. DD-RSH-CAM's share of exact exchange falls from 100% at short range to 22% at long range, which is the inverse of the crystal's electronic permittivity, and is half way between at 0.4 Å.", "As the Fermi level rises through the gap, the defect's charge goes from 0 to −1. (0/−1) lies 2.81 eV above the valence-band top and 0.42 eV below the conduction-band bottom. No positive state was found to be stable in the gap.", "Counting from the valence-band top, the study from r²SCAN+rVV10's energies, in HSE06's gap of 2.5 eV, has (0/−1) at 2.23 eV. That puts (0/−1) 0.23 eV below HSE06's conduction-band bottom.", "At a charge of −1, with one unpaired electron and 76% of the atoms' spin on one Te and one Se, it has 5 Mg at 2.66 to 3.12 Å and 1 Se at 3.00 Å, and one Se atom has moved 1.3 Å away from it. At a charge of 0, it has 1 Se at 2.61 Å, 3 Mg at 2.67 to 3.02 Å and 1 Te at 3.22 Å, and one Mg atom has moved 1.1 Å away from it.", "No run was made at a positive charge, since the search stops where PBEsol shows no level of the defect's own for more holes, so such a state isn't ruled out."]}, "run_times": {"this_property": ["Our DFT code, r²SCAN DFPT permittivity and Born charges with their ground state (8 atoms, 100 k-points, further k-points of its own for the field's response): 15 s on 16 vCPUs (AMD EPYC).", "Our DFT code, RPA@r²SCAN dielectric matrix at one q-point with its ground state (8 atoms, 4 k-points, 926 empty bands, 150 eV screening cutoff): 12 s on 16 vCPUs (AMD EPYC).", "Our DFT code, DD-RSH-CAM single point (8 atoms, 49 k-points): 24 s on 16 vCPUs (Intel Xeon 6975P-C).", "Our DFT code, DD-RSH-CAM's screened stand-in single point with band energies (8 atoms, 49 k-points, bands at 1 k-point): 61 s on 16 vCPUs (Intel Xeon).", "Our DFT code, r²SCAN single point, 2 runs (8 atoms): 5 s (49 k-points) and 6 s (196 k-points) on 4 vCPUs (AMD EPYC 9R45).", "Our DFT code, r²SCAN single point with band energies, 3 runs (8 atoms): from 6 s (49 k-points, bands at 8 k-points) to 15 s (49 k-points, bands at 41 k-points) on 4 vCPUs, summing to 30 s.", "Our DFT code, HSE06 single point with band energies (8 atoms, 49 k-points, bands at 1 k-point): 48 s on 16 vCPUs (Intel Xeon).", "Our DFT code, r²SCAN DFPT Γ-point phonons, permittivity and Born charges with their ground state (8 atoms, 100 k-points, further k-points of its own for the field's response): 5 s on one H100 GPU.", "pydefect, finite-size charge corrections, 8 runs: 2 to 3 s each on 4 vCPUs, summing to 19 s.", "Its runs, timed or not, include those on the perfect crystal, and the semilocal search for the defect's structures."]}}